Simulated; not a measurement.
{"material": "amorphous SiO₂/largely crystalline HfO₂ with an oxide layer of 75% Sn and 25% Al", "family": "dipole layers between amorphous silica and largely crystalline hafnia", "design": {"dopant": "Sn", "codopant": "Al", "share": 25}, "added_cations_1e14_per_cm2": {"Al": 1.81, "Sn": 5.44}, "method": "Learned potentials made this structure. NEP89 quenched the two films, and PET-MAD relaxed them, and then, with every mass set to 25 u, melted the middle of the stack at 5000 K, held it at 3200 K for 4.5 ps, cooled it to 1400 K in 9 ps and then to 100 K, and relaxed it. r²SCAN at 500 eV (PAW, Γ point, dipole correction) then relaxed it for up to 12 steps, towards 0.12 eV/Å. Atoms tagged 0 stayed where the potentials put them, and those tagged 2 moved as one body. The undoped stacks' and crystalline oxides' values were calculated beforehand in the DFT code, with the same PAW files. A threshold shift is the vacuum step of a blank, which is the same stack with a layer of HfO₂, less this stack's.", "check_against_measurements": "This method missed its check: for six elements, differences between mean shifts were 0.32 V off, where 0.25 was allowed and predicting no change gives 0.44. That supports a large change's direction, and not its size. The other quantities are unchecked. Measured with Al alone, in other stacks: +40 mV for each 10¹⁴/cm² (Suarez-Segovia et al., IEEE Electron Device Letters), and +0.12 V for 0.56 nm of its oxide (Zheng et al., IEEE Transactions on Electron Devices, 2022). No measured shift was compared for Sn.", "limits": "There is no silicon channel, gate metal or fixed charge, and the layer was put at the interface by hand. The potentials have no explicit long-range electrostatics. PET-MAD's energies favour large dipoles more than r²SCAN's do, so it probably exaggerates differences between layers. The slab's free faces can set its gap. The melt's height is fixed by an assumed volume for each oxide, which the added thickness mostly repeats.", "note": "This is one small glass. Its step scatters from glass to glass by 0.6 to 1.2 V, depending on the layer, so only the mean of many is a prediction. A state's shares are as the DFT code divides it among the atoms, and another division would give other shares.", "zero_of_the_shifts": "The blank only adds HfO₂ to HfO₂, which should shift nothing, yet its vacuum step lies 0.26 ± 0.05 V from that of the stack with no layer, for an unknown cause. So the zero of these shifts is unsure by about that much, and those from the blank were mostly more negative than the measured ones.", "threshold_shift_of_all_cells_V": {"mean": 0.015, "standard_error": 0.067, "cells": 117, "mean_from_the_stack_with_no_layer": 0.282}, "r2SCAN": {"vacuum_step_hafnia_less_silica_eV": -1.419, "slab_gap_eV": 3.606, "highest_filled_state_shares": {"Si": 0.0, "O": 0.95, "Hf": 0.05, "Al": 0.0, "Sn": 0.0}, "lowest_empty_state_shares": {"Si": 0.03, "O": 0.62, "Hf": 0.07, "Al": 0.02, "Sn": 0.26}, "threshold_shift_V": -0.603, "largest_force_left_eV_per_angstrom": 0.115, "dopants": {"Al": {"effective_coordination_number": 3.94, "oxygen_bond_angstrom": 1.763, "share_of_its_oxygens_on_Si": 0.25, "share_of_its_oxygens_on_Hf": 0.5}, "Sn": {"effective_coordination_number": 4.76, "oxygen_bond_angstrom": 2.0, "share_of_its_oxygens_on_Si": 0.5, "share_of_its_oxygens_on_Hf": 0.46}}, "Si_O_Si_bridges": 40, "oxygens_on_one_Si": 16, "O_O_bonds": 0}, "structure_from_the_learned_potentials": {"cell_angstrom": [10.5, 10.5, 29.0], "elements": "Si O O Si O O Si O O O O O O O O O O O Si Si O Si O O O O Si Si O O Si O O Si Si O Si O Si Si O O O O Si Si O O O O O O O Si Si O O O Si Si Si O O Si O O O Si O O O Si O Hf Hf O Hf O O O Hf O O Hf O O O O O O Hf Hf Hf O O O O Hf O Hf Hf O O Hf Hf O O Hf O Hf Hf O Hf O Hf O Hf O O O O O Hf O O Hf O O O Hf O O O O O O O O O O O Hf O Hf O O Al O Sn Sn Al Sn O O O O O O O Sn O O Sn O Sn O O", "tags": "11011001011100100110111101100100010001010000011110010010001101101000101011122212211221222112121122221112122112222112111122112212112121122122111211111111111111111111111", "positions_angstrom": [[7.744, 0.685, 11.517], [3.416, 6.508, 9.904], [6.627, 9.704, 5.393], [0.052, 3.897, 11.722], [8.353, 9.45, 14.442], [6.718, 4.893, 7.587], [4.509, 2.993, 8.3], [5.872, 2.941, 9.16], [7.6, 8.615, 7.684], [4.576, 8.085, 15.25], [4.454, 8.879, 12.229], [7.631, 0.21, 9.92], [5.556, 5.339, 5.249], [1.045, 4.351, 5.91], [4.12, 9.903, 9.898], [8.348, 3.036, 8.25], [1.243, 9.675, 5.524], [6.563, 7.405, 12.712], [1.064, 8.559, 12.029], [0.204, 8.68, 6.3], [9.136, 0.479, 12.396], [7.607, 3.895, 11.66], [3.898, 1.194, 12.93], [10.186, 8.665, 12.816], [4.457, 6.346, 7.369], [9.061, 4.264, 12.303], [5.869, 6.002, 13.179], [7.862, 9.688, 6.47], [9.864, 2.401, 6.213], [10.278, 8.375, 17.52], [4.021, 10.445, 8.409], [7.293, 3.114, 5.802], [2.915, 6.08, 5.276], [0.792, 2.013, 9.574], [3.371, 5.82, 8.432], [4.822, 3.277, 6.72], [7.117, 3.914, 8.83], [9.154, 8.77, 9.827], [1.555, 5.878, 6.166], [6.044, 8.704, 11.839], [3.652, 4.265, 8.849], [3.831, 10.454, 5.289], [1.917, 5.953, 7.747], [3.85, 1.557, 8.499], [6.113, 4.17, 6.248], [4.423, 9.434, 16.163], [6.516, 8.379, 10.277], [2.092, 9.617, 12.769], [7.368, 2.278, 11.622], [1.891, 1.73, 6.142], [5.171, 9.845, 7.428], [10.289, 2.77, 10.596], [8.015, 0.734, 6.958], [0.844, 2.901, 6.646], [9.64, 9.996, 13.646], [9.223, 9.119, 5.792], [2.683, 10.059, 7.574], [0.941, 3.118, 8.26], [0.011, 9.517, 9.349], [7.636, 9.122, 9.348], [2.395, 0.167, 6.087], [1.936, 7.207, 12.324], [4.247, 6.273, 13.006], [8.362, 2.306, 6.779], [2.08, 1.53, 10.448], [4.749, 7.971, 5.37], [0.517, 7.113, 5.908], [4.431, 6.442, 5.755], [1.097, 9.036, 10.479], [0.293, 8.938, 7.907], [0.021, 0.628, 9.15], [5.069, 9.499, 5.829], [3.62, 4.325, 15.803], [5.66, 2.277, 19.467], [8.652, 7.601, 18.68], [3.634, 9.208, 21.931], [4.752, 7.46, 22.22], [6.117, 0.457, 23.692], [3.419, 5.568, 18.877], [3.633, 5.714, 21.932], [4.75, 0.459, 22.217], [9.142, 5.923, 17.489], [9.778, 2.814, 17.756], [7.415, 9.202, 23.321], [3.634, 2.211, 21.93], [10.248, 7.535, 19.987], [8.885, 5.706, 21.932], [6.161, 2.203, 21.734], [8.559, 0.453, 23.743], [7.917, 0.809, 17.157], [5.517, 5.675, 19.398], [2.167, 9.207, 23.325], [8.686, 4.349, 18.751], [3.31, 3.961, 23.744], [9.151, 2.318, 14.993], [1.966, 2.078, 15.323], [8.559, 3.951, 23.742], [4.749, 3.962, 22.218], [8.564, 7.455, 23.749], [7.412, 2.202, 23.318], [7.718, 6.11, 15.985], [0.9, 4.68, 15.968], [4.914, 7.433, 20.104], [2.164, 2.209, 23.32], [0.368, 6.734, 16.164], [0.868, 3.96, 23.694], [8.886, 9.202, 21.931], [1.826, 6.479, 19.793], [5.451, 2.811, 14.611], [10.003, 7.454, 22.223], [9.999, 3.954, 22.218], [0.915, 9.198, 21.74], [7.414, 5.704, 23.321], [7.554, 7.953, 16.789], [5.6, 9.199, 19.504], [3.316, 7.462, 23.751], [0.724, 9.397, 19.006], [7.594, 6.022, 19.456], [4.885, 3.941, 20.156], [4.934, 0.482, 20.05], [6.163, 9.201, 21.736], [6.122, 7.455, 23.694], [3.619, 2.792, 13.949], [10.14, 3.906, 20.044], [6.118, 3.958, 23.692], [2.164, 5.71, 23.324], [1.05, 0.444, 17.713], [0.911, 2.203, 21.736], [7.442, 2.984, 19.291], [0.477, 2.155, 19.246], [6.162, 5.705, 21.736], [2.123, 2.946, 18.601], [0.912, 5.703, 21.738], [10.324, 0.397, 20.04], [2.304, 8.299, 19.397], [3.31, 0.461, 23.742], [8.884, 2.202, 21.928], [6.404, 4.704, 12.384], [0.873, 7.454, 23.699], [0.868, 0.459, 23.693], [7.505, 9.103, 19.187], [2.479, 4.447, 17.413], [5.596, 10.43, 15.634], [10.0, 0.454, 22.218], [1.16, 5.96, 18.028], [9.323, 6.412, 14.962], [1.494, 0.419, 15.927], [0.24, 0.024, 14.719], [5.567, 3.912, 16.219], [3.273, 7.974, 13.789], [8.515, 2.317, 16.59], [7.387, 9.825, 16.054], [6.224, 5.653, 14.734], [5.894, 5.551, 17.442], [4.81, 9.133, 17.718], [0.934, 5.072, 11.073], [6.687, 10.151, 12.223], [3.47, 3.914, 12.367], [2.96, 10.015, 15.882], [0.347, 3.155, 14.837], [0.905, 3.339, 13.006], [7.617, 4.585, 10.182], [2.82, 5.524, 11.511], [7.651, 3.911, 16.611], [3.231, 0.189, 11.456], [1.793, 7.433, 15.072], [5.026, 2.688, 17.691]]}, "structure_after_r2SCAN": {"cell_angstrom": [10.5, 10.5, 29.0], "elements": "Si O O Si O O Si O O O O O O O O O O O Si Si O Si O O O O Si Si O O Si O O Si Si O Si O Si Si O O O O Si Si O O O O O O O Si Si O O O Si Si Si O O Si O O O Si O O O Si O Hf Hf O Hf O O O Hf O O Hf O O O O O O Hf Hf Hf O O O O Hf O Hf Hf O O Hf Hf O O Hf O Hf Hf O Hf O Hf O Hf O O O O O Hf O O Hf O O O Hf O O O O O O O O O O O Hf O Hf O O Al O Sn Sn Al Sn O O O O O O O Sn O O Sn O Sn O O", "tags": "11011001011100100110111101100100010001010000011110010010001101101000101011122212211221222112121122221112122112222112111122112212112121122122111211111111111111111111111", "positions_angstrom": [[7.659, 0.856, 11.369], [3.414, 6.597, 9.847], [6.627, 9.704, 5.393], [0.001, 4.043, 11.63], [8.221, 9.845, 14.335], [6.718, 4.893, 7.587], [4.509, 2.993, 8.3], [5.87, 2.954, 9.166], [7.6, 8.615, 7.684], [4.346, 8.329, 15.244], [4.388, 9.076, 12.231], [7.556, 0.328, 9.795], [5.556, 5.339, 5.249], [1.045, 4.351, 5.91], [4.082, 9.949, 9.914], [8.348, 3.036, 8.25], [1.243, 9.675, 5.524], [6.484, 7.6, 12.597], [0.941, 8.7, 12.016], [0.204, 8.68, 6.3], [9.062, 0.684, 12.208], [7.562, 4.044, 11.607], [3.677, 1.405, 12.914], [10.069, 8.909, 12.79], [4.457, 6.346, 7.369], [9.02, 4.39, 12.252], [5.743, 6.202, 12.967], [7.862, 9.688, 6.47], [9.864, 2.401, 6.213], [10.042, 8.856, 17.305], [4.021, 10.445, 8.409], [7.293, 3.114, 5.802], [2.915, 6.08, 5.276], [0.748, 2.052, 9.561], [3.371, 5.82, 8.432], [4.822, 3.277, 6.72], [7.117, 3.914, 8.83], [9.092, 8.878, 9.821], [1.555, 5.878, 6.166], [5.95, 8.901, 11.742], [3.652, 4.265, 8.849], [3.831, 10.454, 5.289], [1.917, 5.953, 7.747], [3.85, 1.557, 8.499], [6.113, 4.17, 6.248], [4.222, 9.82, 15.914], [6.432, 8.517, 10.206], [2.02, 9.709, 12.746], [7.28, 2.44, 11.527], [1.891, 1.73, 6.142], [5.171, 9.845, 7.428], [10.267, 2.836, 10.592], [8.015, 0.734, 6.958], [0.844, 2.901, 6.646], [9.529, 10.295, 13.524], [9.223, 9.119, 5.792], [2.683, 10.059, 7.574], [0.941, 3.118, 8.26], [-0.039, 9.581, 9.314], [7.589, 9.213, 9.299], [2.395, 0.167, 6.087], [1.748, 7.303, 12.3], [4.132, 6.476, 12.813], [8.362, 2.306, 6.779], [2.024, 1.566, 10.428], [4.749, 7.971, 5.37], [0.517, 7.113, 5.908], [4.431, 6.442, 5.755], [1.03, 9.13, 10.461], [0.293, 8.938, 7.907], [-0.038, 0.688, 9.102], [5.069, 9.499, 5.829], [3.316, 4.895, 15.431], [5.159, 2.966, 19.192], [8.382, 8.13, 18.422], [3.272, 9.896, 21.658], [4.389, 8.147, 21.947], [5.754, 1.144, 23.419], [3.18, 6.214, 18.574], [3.27, 6.401, 21.659], [4.387, 1.146, 21.944], [8.849, 6.424, 17.241], [9.411, 3.292, 17.528], [7.052, 9.89, 23.048], [3.272, 2.898, 21.657], [9.923, 8.147, 19.766], [8.522, 6.393, 21.659], [5.798, 2.89, 21.461], [8.196, 1.14, 23.47], [7.38, 1.388, 16.866], [5.224, 6.367, 19.12], [1.804, 9.894, 23.052], [8.278, 4.858, 18.447], [2.948, 4.648, 23.471], [8.936, 2.715, 14.794], [1.784, 2.468, 15.269], [8.196, 4.639, 23.469], [4.386, 4.649, 21.945], [8.201, 8.142, 23.476], [7.049, 2.89, 23.045], [7.485, 6.663, 15.719], [0.648, 5.074, 15.837], [4.653, 8.14, 19.814], [1.801, 2.897, 23.047], [0.124, 7.151, 16.019], [0.505, 4.647, 23.421], [8.523, 9.89, 21.658], [1.558, 7.008, 19.545], [5.173, 3.147, 14.557], [9.64, 8.142, 21.95], [9.636, 4.642, 21.946], [0.552, 9.885, 21.468], [7.052, 6.391, 23.048], [7.293, 8.48, 16.567], [5.438, 9.881, 19.285], [2.953, 8.149, 23.478], [0.395, 9.95, 18.866], [7.31, 6.564, 19.211], [4.565, 4.667, 19.926], [4.598, 1.129, 19.767], [5.8, 9.888, 21.464], [5.76, 8.142, 23.421], [3.374, 3.071, 13.806], [9.717, 4.513, 19.777], [5.755, 4.645, 23.419], [1.801, 6.397, 23.051], [0.79, 0.924, 17.539], [0.548, 2.89, 21.463], [6.961, 3.502, 18.901], [0.124, 2.77, 19.054], [5.799, 6.392, 21.463], [1.8, 3.521, 18.482], [0.549, 6.391, 21.465], [9.963, 1.025, 19.805], [1.983, 8.834, 19.184], [2.947, 1.148, 23.469], [8.521, 2.889, 21.655], [6.352, 4.886, 12.28], [0.51, 8.141, 23.426], [0.506, 1.146, 23.42], [7.332, 9.677, 18.982], [2.344, 4.901, 17.201], [5.313, 10.7, 15.082], [9.637, 1.141, 21.946], [0.881, 6.374, 17.845], [9.117, 6.873, 14.74], [1.304, 0.802, 15.806], [0.12, 0.412, 14.541], [5.255, 4.515, 15.95], [3.148, 8.108, 13.718], [8.166, 2.819, 16.331], [7.073, 10.329, 15.79], [6.006, 5.968, 14.548], [5.673, 6.132, 17.186], [4.799, 9.792, 17.436], [0.818, 5.209, 10.892], [6.588, 10.353, 12.095], [3.422, 4.086, 12.142], [2.739, 10.364, 15.765], [0.16, 3.517, 14.757], [0.895, 3.643, 12.96], [7.622, 4.688, 10.119], [2.668, 5.692, 11.408], [7.349, 4.416, 16.349], [3.184, 0.287, 11.452], [1.632, 7.719, 14.977], [4.328, 3.585, 17.504]]}, "run_times": ["melt and quench of 2 cells with the learned potential PET-MAD, 64 runs (167 atoms): 3,048 to 6,376 s each on 4 vCPUs (AMD EPYC, Intel Xeon).", "r²SCAN relaxation, 128 runs (167 atoms): 121 to 1,069 s each on 16 vCPUs (AMD EPYC, Intel Xeon).", "HSE06 single point, 2 runs (167 atoms): 649 to 962 s each on 16 vCPUs (Intel Xeon)."]}